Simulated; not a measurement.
{"formula": "BaY4Si5O17", "space_group": "P2_1/m", "property": "point defect", "of": {"defect": "Y vacancy", "site": ["Y", "4f", 0.3011, 0.0389, 0.6182]}, "method": {"name": "r²SCAN supercell at one k-point, searched from several starting structures in PBEsol, corrected for its size, and set against HSE06's band edges", "program": "VASP 6.6.1, with our DFT code for the band edges and the permittivity, and pydefect 0.10.1 for the correction", "known_error": "This sort of defect wasn't checked systematically, but donors' levels deeper than 0.1 eV were 0.4 eV from measured ones on average, and anion vacancies' 0.6 eV; formation energies were 0.5 eV off for Schottky and Frenkel pairs, nearly all in halides, and a like calculation of neutral oxygen vacancies was 0.8 eV off."}, "notes": ["The remaining notes are on the crystal's structure and ground state.", "The gap in r²SCAN is typically 20 to 30% too narrow, by our tests."], "caution": "Some of these results are doubtful; see the notes after them.", "structure": {"cell": {"a": 5.542, "b": 19.794, "c": 6.881, "beta": 106.65}, "sites": [["Ba", "2e", 0.2433, 0.25, 0.3107], ["Y", "4f", 0.3011, 0.0389, 0.6182], ["Y", "4f", 0.3523, 0.6584, 0.0185], ["Si", "2e", 0.0644, 0.25, 0.7807], ["Si", "4f", 0.1968, 0.0608, 0.0956], ["Si", "4f", 0.2284, 0.6358, 0.4927], ["O", "2a", 0, 0, 0], ["O", "2e", 0.3559, 0.25, 0.9186], ["O", "2e", 0.8665, 0.25, 0.9142], ["O", "4f", 0.0184, 0.1837, 0.6304], ["O", "4f", 0.0437, 0.1284, 0.1151], ["O", "4f", 0.1031, 0.5635, 0.5188], ["O", "4f", 0.3624, 0.6735, 0.703], ["O", "4f", 0.3696, 0.0732, 0.9412], ["O", "4f", 0.3741, 0.0342, 0.3131], ["O", "4f", 0.4194, 0.6295, 0.3516]], "relaxed_in": "r²SCAN", "starting_structure": "a calculated one from the Materials Project"}, "values": {"stable_charges": null, "transition_levels": null, "formation_energy_with_fermi_level_at_valence_band_top_eV": null, "formation_energy_with_fermi_level_in_mid_gap_eV": null}, "ground_state": {"method": "r²SCAN", "program": "our DFT code", "energy_above_hull_meV_per_atom": 0, "magnetic_order": "none"}, "notes_on_the_results": {"notes": ["Charges from +3 to −3 were calculated, in a supercell of 162 atoms whose images lie 10.0 Å apart. There, at one mean-value k-point, away from Γ, VASP relaxed 68 defect structures with PBEsol, and then, with r²SCAN, the best at each charge that the defect held. A relaxation stops, often at its first step in the second functional, once it is predicted to gain under 4 meV more in the first or 8 meV in the second, and that gain is counted. One that runs out of steps may have up to 50 meV left. The size correction (after Kumagai and Oba) uses a static permittivity of 8.8 to 10.8 by axis. Of two sites it is on the one that is lowest at a charge of −3, by 0.07 eV in PBEsol. Its other charges were started only there, and on another site its levels may differ.", "The band edges are HSE06's, by our DFT code, 6.6 eV apart. Aligned by the mean electrostatic potential, HSE06's valence-band top lies 0.81 eV below r²SCAN's, and its conduction-band bottom 0.28 eV above r²SCAN's, whose gap is 5.56 eV with the supercell's settings. Unless it is said below, a deep level stays put while those edges move, so its depth changes by that edge's shift.", "The defect's levels aren't settled, since at a charge of 0 and −1 a run didn't finish or didn't settle.", "The study goes on without counting those runs of the defect, so none of the numbers below is settled. As the Fermi level rises through the gap, the defect's charge goes from 0 to −1, then −2, then −3. (0/−1) isn't settled: at a charge of 0, a state that holds its hole may be missing. (−1/−2) isn't settled: at a charge of −1, a state that holds its hole may be missing. (−2/−3) lies 2.64 eV above the valence-band top and 4.00 eV below the conduction-band bottom: its hole traps itself on a single O (one with 1 Si and 1 Y neighbours). That comes from the closed shell's own orbital, counted from the band edge, which avoids the self-interaction that spreads such a carrier. This level moves with that edge, so HSE06's shift is no part of its depth. It isn't known whether the defect can turn positive.", "At a charge of −3, its 6 nearest O (at first 2.22 to 2.34 Å away) move by 0.1 to 0.5 Å outwards. At a charge of −2 the defect has the trapped hole. 78% of its orbital is on one O, with 12% on another O nearby. The first O's bond to Si, of 1.58 Å, lengthens by 0.08 Å, and its bond to Y, of 2.12 Å, lengthens by 0.21 Å.", "Formation energy, not settled: 2.48 eV with the Fermi level in mid-gap (9.30 eV or less at the valence-band top and −7.48 eV at the conduction-band bottom), under the conditions of growth that favour the defect most, with a chemical potential, counted from the element at 0 K, of −8.57 eV for Y, in equilibrium with O₂ gas at 1000 K and 1 bar, solid Y₂Si₂O₇ from the Materials Project and solid SiO₂ from the Materials Project. Under the conditions that favour it least, it costs 5.59 eV more. Where the energy is below zero, the defect would form until it had moved the Fermi level.", "At a charge of −2 the defect can capture an electron from the conduction-band bottom, which frees 4.00 eV. Its luminescence isn't settled, since its levels aren't, so these numbers are only for information. The atoms then move, by 4.4 amu^½ Å in mass-weighted distance, and give 1.59 eV to phonons, so the emission peaks at 2.41 eV. Of that relaxation, 0.29 eV is the correction for the cell's size, mostly for the ions' polarisation beyond it. The motion and its forces are only those within the cell. By the forces that set off that motion, the phonons' mean energy is 72 meV, and so the Huang–Rhys factor is 22. That makes the band 0.79 eV wide at half its height in the cold, and 0.85 eV at 300 K. The two states' parabolas cross 0.91 eV up, which is the classical barrier to capture without light. Any error in HSE06's gap passes into these energies.", "At a charge of 0 and −1 at least one starting structure didn't settle, or rearranged the whole cell, and is left out. At a charge of −1 or above, the vacancy's holes can bond the anions around it in many ways. So further starting structures brought those anions together, or moved one towards the empty site. The most promising new structures, if any, were also relaxed in r²SCAN, and count where it finds them clearly lower. A still lower one isn't ruled out.", "These further numbers aren't settled. States at a charge of +2, +1, 0 and −1 aren't counted, since this method can't put a further, loosely held hole on the same footing as the trapped first one. If they are counted, then by r²SCAN's own states, at +3, +2, +1, 0, −1, −2 and −3, without the trapped one, (+2/+1) lies 0.51 eV above the valence-band top, (+1/0) lies 0.84 eV above the valence-band top, (0/−1) lies 1.31 eV above the valence-band top and (−1/−2) lies 1.61 eV above the valence-band top."]}, "run_times": {"this_property": ["Our DFT code, r²SCAN single point (54 atoms, 12 k-points): 11 s on 16 vCPUs (AMD EPYC).", "Our DFT code, HSE06 single point with band energies (54 atoms, 10 k-points, bands at 2 k-points): 4.4 min on 32 vCPUs (AMD EPYC).", "Our DFT code, r²SCAN single point with band energies (54 atoms, 24 k-points, bands at 4 k-points): 20 s on 16 vCPUs (AMD EPYC).", "Our DFT code, r²SCAN DFPT Γ-point phonons, permittivity and Born charges with their ground state (54 atoms, 12 k-points, further k-points of its own for the field's response): 5.2 min on 16 vCPUs (AMD EPYC).", "pydefect, finite-size charge corrections, 80 runs: 2 to 9 s each on 4 vCPUs, summing to 5.0 min.", "Its runs, timed or not, include those on the perfect crystal, and any on an element, but not those behind its hull of competing phases."]}}